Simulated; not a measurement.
{"guest": "S", "face": "Rh(100)", "about": "S in place of Rh, from the face inwards. That bears on whether it gathers at the face of a growing film of Rh, or is buried in it.", "method": "Plane-wave PAW DFT in VASP 6.6.1, with its usual datasets at 450 eV. rev-vdW-DF2 made the structures, from the proposals of the learned potential PET-MAD. RPBE, BEEF-vdW and r²SCAN+rVV10 are single points on those, with all lengths scaled to each one's own lattice. The face is an ideal one, in a small cell with no other defect, and energies are electronic unless they say otherwise. The slab is Rh48, 9.4 Å thick with its lowest 16 atoms held, in a cell of 0.58 nm² by 23 Å. Its k-mesh is 3×3 for structures and 5×5 for energies, which are extrapolated from a Gaussian smearing of 0.2 eV, and have a dipole correction. The slab's runs have no spin, and each state was tested for a magnet from one start in rev-vdW-DF2. Against rev-vdW-DF2's, lengths are +1.2% in RPBE, +1.2% in BEEF-vdW, -0.3% in r²SCAN+rVV10. The guest is counted from H2S less H2, in the gas, and the atom that it replaces from solid Rh.", "search": "One Rh atom was replaced in each of 3 of its planes. At each site, PET-MAD relaxed 32 starts up to 1.5 Å off the site, and DFT the lowest one or two that stayed within 2.4 Å of it and left the other atoms on theirs. Any structure in which whole planes of the film had slid was set aside, even if lower, since these values are for the unfaulted film. The guest may be lower between the atoms, on top of the face, or where a neighbour has filled the site, none of which is sought here, and nor is any barrier.", "known_errors": ["Our check against measurements, mostly quoted ones, had only lone atoms in pure metals, with no halogen and only two on a lattice site. It added the interstitials' zero-point energies. For the deepest H's energy against the enthalpy of solution in the bulk, in 14 cases (H), rev-vdW-DF2 was off by a mean 0.11 eV (24% of their mean size), and by 21% in the changes between them, which met our mark. The first figure is 42% in RPBE, 52% in BEEF-vdW and 23% in r²SCAN+rVV10. For the face's state against the deepest, beside the enthalpy of segregation, in 15 cases (C, S, Si and H), rev-vdW-DF2 was off by a mean 0.29 eV (23% of their mean size), and by 56% in the changes between them, which missed our mark. The first figure is 25% in RPBE, 25% in BEEF-vdW and 30% in r²SCAN+rVV10. Those on a lattice site were off by 0.70 eV (50%) and 0.75 eV (79%), against measurements that we had marked beforehand as weak.", "In random samples, the differences between a case's states and tops moved by a mean 0.01 eV (1% of their mean size) and at most 0.10 eV, in 174 cases, with two more k-points each way in rev-vdW-DF2. Lone atoms' formation energies then moved by a mean 0.01 eV (1% of their mean size) and at most 0.14 eV, in 171 cases. The Bader charges' grid wasn't tested.", "Our DFT code, a second code with its own datasets, differed on the energies between states and tops by a mean 0.02 eV (1% of their mean size) and at most 0.14 eV, in 122 cases, and in r²SCAN+rVV10 by a mean 0.02 eV (1% of their mean size) and at most 0.15 eV, in 122 cases. It didn't repeat the formation energies.", "On lattice sites, a larger slab moved those differences in rev-vdW-DF2 by a mean 0.11 eV (13% of their mean size) and at most 0.53 eV, in 18 cases, and the formation energies by a mean 0.09 eV (5% of their mean size) and at most 0.59 eV, in 20 cases.", "Between the atoms, a larger slab moved those differences in rev-vdW-DF2 by a mean 0.08 eV (4% of their mean size) and at most 0.37 eV, in 9 cases, and the formation energies by a mean 0.05 eV (4% of their mean size) and at most 0.20 eV, in 9 cases.", "With three times the starts, on the same potential, 1 of 119 states and 1 of 15 tops were new or over 0.05 eV lower."], "sites": [{"site_under_the_outermost_atoms_Å": 0.0, "the_guest_lies": "beside or over the vacancy, rather than in it", "formation_energy_eV": {"rev-vdW-DF2": -1.91, "RPBE": -1.49, "BEEF-vdW": -1.68, "r²SCAN+rVV10": -2.06, "range": "0.57 eV, 32% of their mean size", "signs": "agree"}, "energy_over_that_at_3.7_Å_eV": {"rev-vdW-DF2": -3.0, "RPBE": -3.09, "BEEF-vdW": -2.92, "r²SCAN+rVV10": -3.32, "range": "0.40 eV, 13% of their mean size", "signs": "agree"}, "in_rev-vdW-DF2": {"move_off_the_site_Å": 2.33, "height_over_the_clean_face's_outermost_atoms_Å": 1.27, "nearest_neighbours_Å": {"Rh": [2.27, 2.27, 2.27]}, "bader_charge_e": -0.27, "largest_move_of_a_film_atom_Å": 0.07, "it_and_its_neighbours_Å": "S 0.00 0.00 1.27; Rh 0.09 -1.90 0.04; Rh 0.09 1.90 0.04; Rh -1.90 0.00 0.03"}}, {"site_under_the_outermost_atoms_Å": 1.8, "the_guest_lies": "beside or over the vacancy, rather than in it", "formation_energy_eV": {"rev-vdW-DF2": 0.12, "RPBE": 0.49, "BEEF-vdW": 0.25, "r²SCAN+rVV10": 0.06, "range": "0.43 eV, 187% of their mean size", "signs": "agree"}, "energy_over_that_at_3.7_Å_eV": {"rev-vdW-DF2": -0.97, "RPBE": -1.11, "BEEF-vdW": -0.98, "r²SCAN+rVV10": -1.2, "range": "0.23 eV, 22% of their mean size", "signs": "agree"}, "in_rev-vdW-DF2": {"move_off_the_site_Å": 1.19, "height_over_the_clean_face's_outermost_atoms_Å": -0.64, "nearest_neighbours_Å": {"Rh": [2.22, 2.22, 2.22, 2.22]}, "bader_charge_e": -0.21, "largest_move_of_a_film_atom_Å": 0.21, "it_and_its_neighbours_Å": "S 0.00 0.00 -0.64; Rh -2.09 0.00 0.10; Rh 0.00 2.09 0.10; Rh 0.00 -2.09 0.10; Rh 2.09 0.00 0.10"}}, {"site_under_the_outermost_atoms_Å": 3.7, "the_guest_lies": "in the site", "formation_energy_eV": {"rev-vdW-DF2": 1.09, "RPBE": 1.6, "BEEF-vdW": 1.23, "r²SCAN+rVV10": 1.26, "range": "0.51 eV, 39% of their mean size", "signs": "agree"}, "in_rev-vdW-DF2": {"move_off_the_site_Å": 0.53, "height_over_the_clean_face's_outermost_atoms_Å": -3.64, "nearest_neighbours_Å": {"Rh": [2.34, 2.39, 2.39, 2.45, 2.67, 2.68, 2.83, 2.84]}, "bader_charge_e": -0.27, "largest_move_of_a_film_atom_Å": 0.07, "it_and_its_neighbours_Å": "S 0.00 0.00 -3.64; Rh 0.01 1.42 -1.77; Rh -1.93 1.40 -3.73; Rh 1.94 1.40 -3.73; Rh 0.00 1.37 -5.66; Rh -1.89 -0.53 -1.82; Rh 1.90 -0.54 -1.82; Rh -1.91 -0.54 -5.66; Rh 1.92 -0.54 -5.66"}}], "doubts": ["Some of these results are doubtful; see the notes after them."], "notes_on_the_results": {"doubts": ["The state at 1.8 Å isn't the lowest that was found. A structure with the guest over 2.4 Å from the site lies 1.47 eV lower, in rev-vdW-DF2 on the structures' mesh, and such structures weren't sought for themselves."]}, "run_times": ["rev-vdW-DF2 single points on a crystal at several volumes in VASP (1 atoms): 361 s on 16 vCPUs (AMD EPYC).", "RPBE single points on a crystal at several volumes in VASP (1 atoms): 28 s on 16 vCPUs (Intel Xeon).", "BEEF-vdW single points on a crystal at several volumes in VASP (1 atoms): 242 s on 16 vCPUs (Intel Xeon).", "r²SCAN+rVV10 single points on a crystal at several volumes in VASP (1 atoms): 82 s on 16 vCPUs (AMD EPYC).", "a search with the learned potential PET-MAD, 4 runs (48 atoms): 43 to 102 s each on 16 vCPUs (AMD EPYC).", "rev-vdW-DF2 relaxation of a slab in VASP, with the learned potential PET-MAD choosing the steps, 7 runs (48 atoms): 514 to 1,425 s each on 16 vCPUs (AMD EPYC, Intel Xeon).", "rev-vdW-DF2 single point on a slab in VASP, with Bader's charges by critic2, 5 runs (48 atoms): 813 to 1,869 s each on 16 vCPUs (AMD EPYC, Intel Xeon).", "RPBE, BEEF-vdW and r²SCAN+rVV10 single points on a slab in VASP, 4 runs (48 atoms): 4,474 to 5,673 s each on 16 vCPUs (AMD EPYC, Intel Xeon).", "rev-vdW-DF2 test for spin in VASP, 4 runs (48 atoms): 2,032 to 5,601 s each on 16 vCPUs (AMD EPYC).", "rev-vdW-DF2 relaxation of a molecule, and its single points in four functionals, in VASP, 2 runs (2 to 3 atoms): 132 to 206 s each on 16 vCPUs (AMD EPYC)."]}